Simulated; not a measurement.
{"material": "La₄Rh₃ on AlGaAs₂(001)", "family": "metallic compounds on III–V and II–VI semiconductors", "design": {"semiconductor": "AlGaAs2", "face": "(001)", "contact": "La4Rh3"}, "name": "La₄Rh₃ on AlGaAs₂(001)", "semiconductor": "AlGaAs2", "semiconductor_face": "(001)", "contact": "La4Rh3", "contact_structure": "relaxed from COD 1541074", "contact_space_group": "I-43d", "spin": "none, so any magnetic order is left out", "terminating_element": null, "segregated_element": null, "method": "Periodic cells of alternating semiconductor and contact, each with two interfaces and its own orientation of the contact, which takes the strain. The learned potential PET-MAD chose each cell's endings and arrangement. Our DFT code then relaxed all but the semiconductor's middle in r²SCAN (PAW, 480 eV). A barrier joins r²SCAN's Fermi level to the bulk's HSE06 band edges through the electrostatic potential in that middle, with spin–orbit coupling in the valence edge. It and the interface energy are means of the cell's two interfaces. The interface energy is against the bulk semiconductor and the strained contact, whose strain energy is the learned potential's, at the chemical potentials given, which are in the middle of any range that is left free, and against the pure element for any added atoms. That with no reservoir has each cell at the potentials that favour it least, of those that the two crystals allow with the difference between the two mixed elements held as given. A relaxation has settled once its forces are under 0.12 eV/Å and the next step promises under 0.03 eV, or once they are under 0.35 eV/Å and two steps have gained under 0.03 eV.", "check_against_measurements": {"summary": "This method failed its comparison with measurements on such contacts. Against 47 published barriers of cleanly laid contacts on III–V crystals, nearly all pure metals and two on an antimony-covered face, it was 0.30 eV off (root mean square), and 0.19 eV too low on average. The difference between two contacts on one crystal was 0.22 eV off, which is worse than the 0.17 eV of predicting none, though the difference between two semiconductors under one metal did beat that. These compounds, the ordered alloys and interface energies are unchecked. So these values are this method's, and aren't known to be a real contact's.", "properties": {}}, "notes": ["arsenic's chemical potential is against its layers as r²SCAN relaxed them, which lie much further apart than in grey arsenic", "every interface is clean and at 0 K; the search lets the outer 3 to 4 Å of each crystal mix, which for a reactive metal can take up most or all of the contact, as that may be only 11 Å thick", "the search is short and can miss the lowest arrangement, and the barriers have no image lowering or band bending", "the k-mesh is shifted to leave out the zone's centre, so states at a band's very edge aren't sampled; a negative barrier means that the Fermi level lies in the band, and its size is rough", "VASP supplied the band edges' small steps from the k-mesh to the true extrema, and the spin–orbit shift", "the two mixed elements' chemical potentials differ as the energies of formation of AlAs and GaAs do, or as nearly as the contact allows", "AlGaAs₂ is an ordered crystal, which stands for the alloy with equal parts", "a parent compound's calculated gap is 0.2 to 0.4 eV too narrow, so this crystal's is probably narrower than the real alloy's"], "caution": "Some of these results are doubtful; see the notes after them.", "electron_barrier_eV": 0.56, "hole_barrier_eV": 1.18, "hse06_band_gap_eV": 1.74, "interface_energy_J_per_m2": -0.91, "interface_energy_with_no_reservoir_J_per_m2": -0.44, "values_are": "means over the cells", "cells_without_a_result": 0, "barrier_standard_error_eV": 0.16, "barrier_standard_error_is": "from the difference between a cell's two interfaces", "chemical_potentials_against_the_elements_eV": {"Al": -0.79, "Ga": -0.45, "As": -0.45, "La": -0.65, "Rh": -0.87}, "cells": [{"contact_face": "(100)", "contact_strains_percent": [-0.2, -0.2], "area_angstrom2": 80.6, "formula": "Al20As47Ga20La31Rh21", "electron_barrier_eV": 0.57, "hole_barrier_eV": 1.17, "interface_energy_J_per_m2": -1.05, "rough_electron_barriers_at_the_semiconductors_upper_and_lower_faces_from_the_field_in_its_middle_eV": [0.82, 0.31], "k_mesh": [4, 4, 1], "largest_force_eV_per_angstrom": 0.057, "relaxation_settled": true, "thickest_mixed_layer_angstrom": 3.1, "contact_atoms": 52, "contact_atoms_over_3.6_angstrom_from_the_semiconductors": 22, "structure_from_the_learned_potential": {"lattice_angstrom": [[4.015, 8.029, 0.0], [-8.029, 4.015, 0.0], [2.961, -3.182, 40.973]], "species": ["La", "Rh", "La", "La", "As", "Rh", "Rh", "Rh", "La", "La", "La", "La", "La", "As", "As", "As", "As", "As", "Al", "Al", "Al", "Al", "Al", "As", "As", "As", "As", "As", "Ga", "Ga", "Ga", "Ga", "Ga", "As", "As", "As", "As", "As", "Al", "Al", "Al", "Al", "Al", "As", "As", "As", "As", "As", "Ga", "Ga", "Ga", "Ga", "Ga", "As", "As", "As", "As", "As", "Al", "Al", "Al", "Al", "Al", "As", "As", "As", "As", "As", "Ga", "Ga", "Ga", "Ga", "Ga", "As", "As", "As", "As", "As", "Al", "Al", "Al", "Al", "Al", "As", "As", "As", "As", "As", "Ga", "Ga", "Ga", "Ga", "Ga", "As", "As", "As", "La", "La", "La", "La", "La", "Rh", "As", "As", "La", "As", "Rh", "Rh", "La", "La", "Rh", "Rh", "Rh", "La", "La", "Rh", "Rh", "La", "La", "Rh", "La", "La", "Rh", "Rh", "La", "La", "Rh", "La", "La", "Rh", "Rh", "La", "La", "Rh", "La", "La", "Rh", "Rh", "La"], "cartesian_positions_angstrom": [[-0.926, 1.696, -16.093], [-6.018, 5.378, -15.217], [-3.156, 10.535, -15.669], [-5.822, 8.052, -15.188], [-0.158, 8.805, -15.392], [2.234, 7.573, -14.299], [-1.872, 4.129, -13.99], [-2.457, 8.383, -14.0], [-0.054, 6.218, -13.289], [0.047, 1.926, -12.765], [-3.925, 5.977, -12.827], [-3.966, 2.116, -12.764], [-4.029, 10.026, -12.318], [1.932, 4.001, -11.556], [-1.924, 4.032, -11.45], [-1.893, 8.023, -11.42], [-5.965, 4.028, -11.372], [1.928, 8.066, -11.54], [-1.95, 6.026, -9.95], [-6.007, 6.056, -9.923], [1.858, 6.024, -9.97], [-2.006, 2.015, -9.946], [-1.932, 10.041, -9.844], [-3.982, 6.044, -8.564], [-4.064, 10.031, -8.61], [-3.96, 2.012, -8.467], [0.002, 2.013, -8.546], [-0.027, 6.016, -8.46], [-4.019, 8.039, -7.124], [-4.014, 4.054, -7.085], [-4.015, 12.034, -7.131], [0.012, 8.031, -7.041], [0.001, 3.993, -7.061], [-6.031, 4.012, -5.695], [2.022, 4.012, -5.682], [2.035, 8.026, -5.677], [-2.012, 4.017, -5.671], [-2.023, 8.037, -5.684], [-2.007, 10.037, -4.256], [-6.022, 6.022, -4.256], [2.007, 6.022, -4.256], [-2.007, 2.007, -4.256], [-2.007, 6.022, -4.256], [0.0, 10.037, -2.844], [-4.015, 6.022, -2.844], [-4.015, 10.037, -2.844], [0.0, 2.007, -2.844], [0.0, 6.022, -2.844], [-4.015, 4.015, -1.422], [-4.015, 8.029, -1.422], [0.0, 0.0, -1.422], [0.0, 4.015, -1.422], [0.0, 8.029, -1.422], [-6.022, 4.015, 0.0], [2.007, 4.015, 0.0], [2.007, 8.029, 0.0], [-2.007, 4.015, 0.0], [-2.007, 8.029, 0.0], [-2.007, 10.037, 1.411], [-6.022, 6.022, 1.411], [2.007, 6.022, 1.411], [-2.007, 2.007, 1.411], [-2.007, 6.022, 1.411], [0.0, 10.037, 2.822], [-4.015, 6.022, 2.822], [-4.015, 10.037, 2.822], [0.0, 2.007, 2.822], [0.0, 6.022, 2.822], [-4.015, 4.015, 4.245], [-4.015, 8.029, 4.245], [0.0, 0.0, 4.245], [0.0, 4.015, 4.245], [0.0, 8.029, 4.245], [-6.026, 4.04, 5.698], [2.024, 3.958, 5.67], [2.01, 8.077, 5.681], [-2.002, 4.026, 5.679], [-2.023, 7.982, 5.657], [2.002, 6.008, 6.962], [-2.005, 9.997, 7.003], [-1.994, 2.059, 7.128], [-2.085, 6.007, 7.124], [-5.959, 6.022, 7.192], [-4.063, 2.066, 8.446], [0.036, 6.05, 8.38], [-4.049, 10.033, 8.39], [0.019, 2.1, 8.605], [-3.995, 5.821, 8.713], [-3.964, 8.024, 9.77], [0.188, 8.067, 9.738], [-7.73, 3.95, 9.83], [-0.265, 4.284, 9.991], [-4.953, 3.188, 10.537], [-1.804, 8.139, 11.208], [2.014, 8.11, 11.397], [-5.649, 7.902, 11.653], [-3.508, 5.626, 11.959], [0.035, 2.121, 12.013], [-3.779, 10.158, 12.383], [0.262, 6.016, 12.769], [-0.094, 10.017, 13.787], [-1.833, 8.256, 13.709], [-6.213, 4.368, 13.873], [-1.546, 3.738, 13.996], [-5.201, 7.07, 14.887], [2.217, 6.06, 15.09], [-2.462, 5.936, 14.654], [0.391, 4.252, 15.545], [-0.429, 1.405, 15.843], [-2.889, 9.704, 16.246], [-5.542, 3.933, 16.284], [0.227, 9.558, 17.001], [2.299, 7.602, 17.062], [-2.872, 4.134, 16.914], [-0.551, 6.864, 16.59], [-3.594, 7.117, 17.292], [-0.336, 3.625, 18.151], [2.277, 5.146, 18.293], [-5.806, 5.731, 18.515], [-3.409, 11.578, 18.686], [2.546, 9.479, 19.355], [-1.068, 10.192, 19.403], [-2.965, 4.103, 19.906], [0.374, 7.502, 19.301], [-2.728, 6.897, 20.081], [-0.039, 4.454, 20.832], [-5.38, 7.792, 21.162], [3.776, 6.525, 21.357], [-5.988, 5.183, 21.97], [-0.799, 1.673, 22.166], [-1.769, 9.673, 22.278], [-3.04, 3.381, 22.662], [0.425, 7.873, 21.954], [-1.364, 5.741, 23.132], [-3.713, 7.587, 23.71], [0.537, 3.737, 24.462], [1.932, 5.75, 23.177], [-5.478, 5.336, 24.777], [3.137, 8.652, 24.702]]}, "structure_relaxed_in_r2scan": {"lattice_angstrom": [[4.015, 8.029, 0.0], [-8.029, 4.015, 0.0], [2.881, -3.112, 41.201]], "species": ["La", "Rh", "La", "La", "As", "Rh", "Rh", "Rh", "La", "La", "La", "La", "La", "As", "As", "As", "As", "As", "Al", "Al", "Al", "Al", "Al", "As", "As", "As", "As", "As", "Ga", "Ga", "Ga", "Ga", "Ga", "As", "As", "As", "As", "As", "Al", "Al", "Al", "Al", "Al", "As", "As", "As", "As", "As", "Ga", "Ga", "Ga", "Ga", "Ga", "As", "As", "As", "As", "As", "Al", "Al", "Al", "Al", "Al", "As", "As", "As", "As", "As", "Ga", "Ga", "Ga", "Ga", "Ga", "As", "As", "As", "As", "As", "Al", "Al", "Al", "Al", "Al", "As", "As", "As", "As", "As", "Ga", "Ga", "Ga", "Ga", "Ga", "As", "As", "As", "La", "La", "La", "La", "La", "Rh", "As", "As", "La", "As", "Rh", "Rh", "La", "La", "Rh", "Rh", "Rh", "La", "La", "Rh", "Rh", "La", "La", "Rh", "La", "La", "Rh", "Rh", "La", "La", "Rh", "La", "La", "Rh", "Rh", "La", "La", "Rh", "La", "La", "Rh", "Rh", "La"], "cartesian_positions_angstrom": [[-0.779, 1.701, -16.18], [-5.915, 5.457, -15.243], [-3.046, 10.478, -15.705], [-5.853, 8.056, -15.173], [-0.146, 8.82, -15.416], [2.17, 7.592, -14.408], [-1.87, 4.139, -13.999], [-2.41, 8.361, -14.002], [-0.071, 6.284, -13.279], [0.014, 1.88, -12.758], [-3.935, 5.937, -12.925], [-3.956, 2.11, -12.784], [-4.035, 10.029, -12.377], [1.924, 4.006, -11.525], [-1.935, 4.025, -11.427], [-1.903, 8.03, -11.402], [-5.973, 4.016, -11.343], [1.928, 8.063, -11.455], [-1.982, 6.023, -9.952], [-6.008, 6.053, -9.908], [1.861, 6.018, -9.941], [-2.021, 2.02, -9.921], [-1.943, 10.027, -9.84], [-3.995, 6.036, -8.53], [-4.066, 10.031, -8.588], [-3.978, 2.011, -8.45], [-0.002, 2.017, -8.525], [-0.046, 6.021, -8.462], [-4.022, 8.041, -7.115], [-4.02, 4.044, -7.075], [-4.021, 12.035, -7.128], [0.006, 8.029, -7.046], [-0.005, 4.001, -7.068], [-6.039, 4.013, -5.682], [2.013, 4.014, -5.674], [2.026, 8.025, -5.668], [-2.013, 4.017, -5.662], [-2.024, 8.036, -5.673], [-2.007, 10.037, -4.256], [-6.022, 6.022, -4.256], [2.007, 6.022, -4.256], [-2.007, 2.007, -4.256], [-2.007, 6.022, -4.256], [0.0, 10.037, -2.844], [-4.015, 6.022, -2.844], [-4.015, 10.037, -2.844], [0.0, 2.007, -2.844], [0.0, 6.022, -2.844], [-4.015, 4.015, -1.422], [-4.015, 8.029, -1.422], [0.0, 0.0, -1.422], [0.0, 4.015, -1.422], [0.0, 8.029, -1.422], [-6.022, 4.015, 0.0], [2.007, 4.015, 0.0], [2.007, 8.029, 0.0], [-2.007, 4.015, 0.0], [-2.007, 8.029, 0.0], [-2.007, 10.037, 1.411], [-6.022, 6.022, 1.411], [2.007, 6.022, 1.411], [-2.007, 2.007, 1.411], [-2.007, 6.022, 1.411], [0.0, 10.037, 2.822], [-4.015, 6.022, 2.822], [-4.015, 10.037, 2.822], [0.0, 2.007, 2.822], [0.0, 6.022, 2.822], [-4.015, 4.015, 4.245], [-4.015, 8.029, 4.245], [0.0, 0.0, 4.245], [0.0, 4.015, 4.245], [0.0, 8.029, 4.245], [-6.022, 4.046, 5.677], [2.018, 3.951, 5.646], [2.014, 8.093, 5.661], [-2.0, 4.032, 5.659], [-2.02, 7.992, 5.636], [2.01, 6.011, 6.926], [-1.978, 10.007, 6.996], [-1.973, 2.071, 7.129], [-2.091, 6.018, 7.104], [-5.941, 6.024, 7.189], [-4.038, 2.11, 8.436], [0.04, 6.047, 8.32], [-4.044, 10.028, 8.333], [0.042, 2.093, 8.587], [-3.976, 5.821, 8.681], [-3.95, 8.031, 9.717], [0.194, 8.066, 9.655], [-7.727, 3.916, 9.803], [-0.202, 4.293, 9.96], [-5.017, 3.034, 10.611], [-1.807, 8.239, 11.105], [2.014, 8.092, 11.312], [-5.672, 7.928, 11.562], [-3.581, 5.57, 11.962], [0.013, 2.12, 11.967], [-3.816, 10.17, 12.443], [0.221, 6.024, 12.756], [-0.115, 10.008, 13.846], [-1.836, 8.268, 13.618], [-6.21, 4.382, 13.834], [-1.531, 3.675, 13.989], [-5.265, 7.095, 14.845], [2.255, 6.158, 15.013], [-2.488, 5.937, 14.484], [0.479, 4.239, 15.483], [-0.495, 1.251, 15.759], [-2.914, 9.671, 16.316], [-5.579, 3.875, 16.248], [0.184, 9.591, 17.07], [2.258, 7.554, 17.15], [-2.789, 4.084, 16.878], [-0.517, 6.844, 16.579], [-3.593, 7.045, 17.192], [-0.307, 3.717, 18.162], [2.208, 5.092, 18.319], [-5.8, 5.661, 18.43], [-3.419, 11.545, 18.728], [2.573, 9.5, 19.374], [-1.025, 10.222, 19.555], [-2.888, 4.122, 19.979], [0.303, 7.538, 19.354], [-2.75, 6.864, 20.081], [-0.038, 4.417, 20.997], [-5.386, 7.804, 21.237], [3.763, 6.568, 21.43], [-6.039, 5.277, 22.065], [-0.942, 1.559, 22.215], [-1.729, 9.783, 22.351], [-3.061, 3.44, 22.798], [0.413, 7.875, 22.05], [-1.328, 5.78, 23.36], [-3.729, 7.668, 23.849], [0.48, 3.775, 24.646], [1.995, 5.729, 23.332], [-5.655, 5.408, 24.95], [3.158, 8.64, 24.852]]}}, {"contact_face": "(100)", "contact_strains_percent": [-0.2, -0.2], "area_angstrom2": 80.6, "formula": "Al20As45Ga19La28Rh19", "electron_barrier_eV": 0.56, "hole_barrier_eV": 1.18, "interface_energy_J_per_m2": -0.78, "rough_electron_barriers_at_the_semiconductors_upper_and_lower_faces_from_the_field_in_its_middle_eV": [0.75, 0.37], "k_mesh": [4, 4, 1], "largest_force_eV_per_angstrom": 0.077, "relaxation_settled": true, "thickest_mixed_layer_angstrom": 2.9, "contact_atoms": 47, "contact_atoms_over_3.6_angstrom_from_the_semiconductors": 25, "structure_from_the_learned_potential": {"lattice_angstrom": [[4.015, 8.029, 0.0], [-8.029, 4.015, 0.0], [-0.66, 2.634, 38.505]], "species": ["La", "La", "Rh", "Rh", "La", "La", "Rh", "Rh", "Rh", "La", "La", "La", "La", "La", "As", "As", "As", "As", "As", "Al", "Al", "Al", "Al", "Al", "As", "As", "As", "As", "As", "Ga", "Ga", "Ga", "Ga", "Ga", "As", "As", "As", "As", "As", "Al", "Al", "Al", "Al", "Al", "As", "As", "As", "As", "As", "Ga", "Ga", "Ga", "Ga", "Ga", "As", "As", "As", "As", "As", "Al", "Al", "Al", "Al", "Al", "As", "As", "As", "As", "As", "Ga", "Ga", "Ga", "Ga", "Ga", "As", "As", "As", "As", "As", "Al", "Al", "Al", "Al", "Al", "As", "As", "As", "As", "As", "Ga", "Ga", "Ga", "Ga", "La", "As", "La", "As", "La", "Rh", "As", "La", "As", "La", "As", "Rh", "La", "Rh", "La", "Rh", "La", "La", "Rh", "Rh", "Rh", "La", "La", "Rh", "La", "La", "Rh", "Rh", "La", "La", "Rh", "La", "La", "Rh", "Rh", "La", "La", "Rh"], "cartesian_positions_angstrom": [[-0.206, 7.463, -16.294], [-2.909, 2.578, -16.175], [-0.573, 0.854, -15.908], [-1.844, 9.63, -15.286], [-4.9, 9.952, -15.559], [-6.017, 4.302, -15.217], [-5.762, 7.654, -14.126], [-2.099, 4.309, -13.96], [1.815, 8.006, -13.936], [-0.161, 2.104, -12.995], [-3.891, 6.156, -12.858], [0.003, 9.951, -12.819], [0.026, 5.924, -12.862], [-4.003, 10.059, -12.386], [-5.967, 4.099, -11.599], [1.96, 3.988, -11.492], [-2.032, 4.027, -11.415], [-1.928, 8.012, -11.405], [1.99, 8.021, -11.396], [-6.032, 6.01, -9.979], [-2.001, 2.018, -9.929], [-2.0, 6.038, -9.892], [-1.906, 10.088, -9.924], [1.923, 5.992, -9.901], [-4.002, 10.049, -8.609], [0.011, 2.003, -8.546], [-4.035, 6.023, -8.549], [-3.972, 2.034, -8.488], [-0.025, 6.006, -8.464], [-4.009, 8.036, -7.13], [-4.013, 12.045, -7.116], [0.01, 3.984, -7.064], [-4.015, 4.049, -7.068], [-0.005, 8.038, -7.062], [-6.032, 4.013, -5.683], [2.03, 4.018, -5.686], [2.019, 8.028, -5.687], [-2.004, 4.013, -5.672], [-2.022, 8.033, -5.685], [-2.007, 10.037, -4.256], [-6.022, 6.022, -4.256], [2.007, 6.022, -4.256], [-2.007, 2.007, -4.256], [-2.007, 6.022, -4.256], [0.0, 10.037, -2.844], [-4.015, 6.022, -2.844], [-4.015, 10.037, -2.844], [0.0, 2.007, -2.844], [0.0, 6.022, -2.844], [-4.015, 4.015, -1.422], [-4.015, 8.029, -1.422], [0.0, 0.0, -1.422], [0.0, 4.015, -1.422], [0.0, 8.029, -1.422], [-6.022, 4.015, 0.0], [2.007, 4.015, 0.0], [2.007, 8.029, 0.0], [-2.007, 4.015, 0.0], [-2.007, 8.029, 0.0], [-2.007, 10.037, 1.411], [-6.022, 6.022, 1.411], [2.007, 6.022, 1.411], [-2.007, 2.007, 1.411], [-2.007, 6.022, 1.411], [0.0, 10.037, 2.822], [-4.015, 6.022, 2.822], [-4.015, 10.037, 2.822], [0.0, 2.007, 2.822], [0.0, 6.022, 2.822], [-4.015, 4.015, 4.245], [-4.015, 8.029, 4.245], [0.0, 0.0, 4.245], [0.0, 4.015, 4.245], [0.0, 8.029, 4.245], [-6.02, 3.926, 5.693], [2.023, 4.059, 5.647], [1.995, 8.043, 5.674], [-2.028, 3.981, 5.678], [-1.995, 8.08, 5.692], [-5.973, 6.016, 6.934], [-2.019, 6.036, 7.001], [2.076, 6.057, 7.08], [-2.146, 1.981, 7.131], [-1.93, 10.007, 7.272], [0.008, 2.043, 8.251], [-4.027, 5.746, 8.373], [0.008, 6.144, 8.404], [-4.024, 10.001, 8.66], [-3.982, 2.1, 8.927], [-6.742, 4.127, 9.564], [-0.258, 4.139, 9.664], [-4.208, 7.709, 9.694], [-0.203, 7.926, 10.094], [-1.155, 1.696, 10.953], [-6.25, 7.445, 11.202], [-3.961, 4.655, 11.229], [-2.361, 7.465, 11.512], [-4.101, 9.913, 11.878], [-6.663, 4.914, 11.853], [1.406, 7.466, 11.989], [-0.369, 5.267, 12.614], [-2.215, 3.076, 13.458], [-0.587, 9.168, 13.637], [-6.384, 3.538, 13.925], [-2.968, 6.988, 13.895], [-5.933, 6.79, 14.147], [-4.068, 4.4, 14.456], [2.826, 8.422, 14.672], [-0.3, 3.414, 15.128], [-3.636, 9.05, 15.853], [-1.125, 6.073, 16.069], [1.741, 5.72, 15.514], [0.33, 8.421, 16.226], [-4.099, 6.31, 16.445], [-6.121, 4.207, 16.986], [-2.86, 3.106, 16.569], [-0.36, 1.637, 17.413], [1.36, 3.885, 17.744], [2.15, 7.278, 18.225], [-3.36, 10.164, 18.746], [-0.607, 5.834, 18.932], [-1.056, 8.808, 18.888], [-3.548, 6.427, 19.052], [-4.488, 3.624, 19.558], [-1.595, 3.1, 19.847], [-6.917, 4.729, 20.367], [-6.759, 7.666, 20.628], [1.193, 8.535, 20.601], [-0.108, 6.183, 21.853], [-4.532, 9.299, 21.388], [-2.442, 7.779, 22.0]]}, "structure_relaxed_in_r2scan": {"lattice_angstrom": [[4.015, 8.029, 0.0], [-8.029, 4.015, 0.0], [-0.748, 2.732, 38.841]], "species": ["La", "La", "Rh", "Rh", "La", "La", "Rh", "Rh", "Rh", "La", "La", "La", "La", "La", "As", "As", "As", "As", "As", "Al", "Al", "Al", "Al", "Al", "As", "As", "As", "As", "As", "Ga", "Ga", "Ga", "Ga", "Ga", "As", "As", "As", "As", "As", "Al", "Al", "Al", "Al", "Al", "As", "As", "As", "As", "As", "Ga", "Ga", "Ga", "Ga", "Ga", "As", "As", "As", "As", "As", "Al", "Al", "Al", "Al", "Al", "As", "As", "As", "As", "As", "Ga", "Ga", "Ga", "Ga", "Ga", "As", "As", "As", "As", "As", "Al", "Al", "Al", "Al", "Al", "As", "As", "As", "As", "As", "Ga", "Ga", "Ga", "Ga", "La", "As", "La", "As", "La", "Rh", "As", "La", "As", "La", "As", "Rh", "La", "Rh", "La", "Rh", "La", "La", "Rh", "Rh", "Rh", "La", "La", "Rh", "La", "La", "Rh", "Rh", "La", "La", "Rh", "La", "La", "Rh", "Rh", "La", "La", "Rh"], "cartesian_positions_angstrom": [[-0.298, 7.302, -16.269], [-2.843, 2.426, -16.251], [-0.518, 0.812, -15.951], [-1.782, 9.596, -15.309], [-4.769, 9.91, -15.725], [-5.927, 4.255, -15.259], [-5.876, 7.763, -14.013], [-2.101, 4.344, -13.939], [1.892, 8.02, -13.948], [-0.147, 2.151, -13.014], [-3.768, 6.324, -13.184], [-0.021, 9.914, -12.854], [0.054, 5.916, -12.829], [-4.023, 10.077, -12.459], [-5.968, 4.106, -11.599], [2.006, 3.991, -11.403], [-2.074, 4.022, -11.404], [-1.955, 8.02, -11.358], [1.994, 8.034, -11.368], [-6.006, 5.987, -9.977], [-2.003, 2.027, -9.922], [-2.05, 6.017, -9.898], [-1.933, 10.112, -9.918], [1.922, 6.007, -9.879], [-4.012, 10.054, -8.575], [0.019, 2.006, -8.537], [-4.046, 6.012, -8.5], [-3.988, 2.03, -8.481], [-0.052, 6.009, -8.47], [-4.018, 8.037, -7.119], [-4.023, 12.053, -7.114], [0.003, 3.991, -7.079], [-4.019, 4.031, -7.058], [-0.014, 8.033, -7.074], [-6.04, 4.012, -5.67], [2.016, 4.019, -5.676], [2.008, 8.028, -5.678], [-2.004, 4.011, -5.662], [-2.025, 8.034, -5.674], [-2.007, 10.037, -4.256], [-6.022, 6.022, -4.256], [2.007, 6.022, -4.256], [-2.007, 2.007, -4.256], [-2.007, 6.022, -4.256], [0.0, 10.037, -2.844], [-4.015, 6.022, -2.844], [-4.015, 10.037, -2.844], [0.0, 2.007, -2.844], [0.0, 6.022, -2.844], [-4.015, 4.015, -1.422], [-4.015, 8.029, -1.422], [0.0, 0.0, -1.422], [0.0, 4.015, -1.422], [0.0, 8.029, -1.422], [-6.022, 4.015, 0.0], [2.007, 4.015, 0.0], [2.007, 8.029, 0.0], [-2.007, 4.015, 0.0], [-2.007, 8.029, 0.0], [-2.007, 10.037, 1.411], [-6.022, 6.022, 1.411], [2.007, 6.022, 1.411], [-2.007, 2.007, 1.411], [-2.007, 6.022, 1.411], [0.0, 10.037, 2.822], [-4.015, 6.022, 2.822], [-4.015, 10.037, 2.822], [0.0, 2.007, 2.822], [0.0, 6.022, 2.822], [-4.015, 4.015, 4.245], [-4.015, 8.029, 4.245], [0.0, 0.0, 4.245], [0.0, 4.015, 4.245], [0.0, 8.029, 4.245], [-6.023, 3.932, 5.673], [2.016, 4.049, 5.635], [2.004, 8.061, 5.653], [-2.02, 3.98, 5.665], [-1.995, 8.068, 5.664], [-6.0, 6.014, 6.948], [-2.014, 6.034, 7.001], [2.074, 6.062, 7.046], [-2.134, 1.989, 7.149], [-1.91, 9.987, 7.23], [0.006, 1.99, 8.3], [-4.034, 5.754, 8.336], [0.035, 6.154, 8.354], [-4.016, 9.966, 8.584], [-3.999, 2.131, 8.868], [-6.896, 3.982, 9.637], [-0.29, 4.172, 9.652], [-4.202, 7.729, 9.655], [-0.159, 7.958, 10.02], [-1.003, 1.778, 11.114], [-6.199, 7.437, 11.244], [-3.92, 4.739, 11.211], [-2.289, 7.517, 11.385], [-4.157, 9.796, 12.048], [-6.538, 4.831, 11.853], [1.439, 7.52, 11.905], [-0.349, 5.33, 12.633], [-2.304, 3.151, 13.432], [-0.616, 9.192, 13.603], [-6.479, 3.524, 13.978], [-2.919, 6.85, 13.763], [-5.954, 6.85, 14.231], [-4.195, 4.411, 14.461], [2.764, 8.47, 14.688], [-0.384, 3.391, 15.079], [-3.496, 9.06, 16.008], [-1.142, 6.006, 16.11], [1.784, 5.86, 15.482], [0.11, 8.513, 16.197], [-4.1, 6.391, 16.402], [-6.193, 4.323, 17.05], [-3.011, 3.111, 16.558], [-0.365, 1.771, 17.393], [1.396, 3.967, 17.86], [2.214, 7.327, 18.195], [-3.386, 10.095, 18.83], [-0.607, 5.728, 19.004], [-0.982, 8.836, 19.089], [-3.437, 6.305, 19.158], [-4.546, 3.646, 19.701], [-1.745, 3.029, 19.999], [-6.91, 4.79, 20.533], [-6.959, 7.625, 20.862], [1.476, 8.261, 20.753], [-0.208, 6.236, 21.998], [-4.665, 9.315, 21.313], [-2.65, 7.828, 22.339]]}}], "notes_on_the_results": {"notes": ["in cells 1 and 2 the two interfaces together are rich in the semiconductor's anions, as the search could choose among a face's endings and add atoms; a real contact with fewer to draw on could have another barrier", "in all of its cells the two crystals have mixed, so the interface isn't abrupt: the barrier there is that of the mixed layer found, and not of the contact's own crystal and face, and the interface energy includes the heat of that reaction, as far as this thin cell and short search let it go", "the search could add or remove atoms at the chemical potentials given, as if from a reservoir, and the interface energy includes what that gained; had the two crystals been their only source, with pure elements left over or the alloy's proportions shifted, the same cells would give −0.44 J/m², or less if those elements reacted in turn", "along (001) this ordered alloy is a stack of pure planes, and the search tried only three of each face's four endings, so which parent compound's layer meets the contact, and a surplus of up to a plane, may come from that limit or from only a slight preference"]}, "run_times": ["structure search with the learned potential PET-MAD, 2 runs (131 to 139 atoms): 780 to 786 s each on 16 vCPUs (AMD EPYC).", "r²SCAN relaxation in our DFT code, 2 runs (131 to 139 atoms): 255 to 340 s each on 16 vCPUs (AMD EPYC, Intel Xeon).", "r²SCAN single point in our DFT code (139 atoms): 334 s on 60 vCPUs (AMD EPYC).", "r²SCAN single point in our DFT code (131 atoms): 272 s on 16 vCPUs (Intel Xeon)."]}